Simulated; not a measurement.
{"material": "amorphous HfSiO₄", "defect": "Ge in place of Hf", "method": "These results are calculated by density functional theory, in the hybrid HSE06 unless a key names another functional. The film is modelled by 6 periodic cells, with no surface, which were chosen from 8 for a low energy, a wide gap and few dangling bonds. First the learned potential PET-MAD-S 1.6 quenched them from the melt at about 70 K/ps, with springs to keep hot anions from pairing. r²SCAN then aged each by keeping whichever of over 100 local disturbances lowered it, and r²SCAN+rVV10 relaxed it to zero stress. Plain r²SCAN then relaxed its atoms once more. Each site is a random Hf atom of a cell. The film only relaxes about the defect, and isn't melted or annealed with it, so an impurity that was there during growth may be bonded otherwise. Our plane-wave PAW DFT code relaxed each charge at fixed volume and spin, first in r²SCAN (500 eV) from distorted starts and from the neighbouring charges' structures, and then in HSE06 (450 eV) from the best of those, at Γ. Spin–orbit coupling and zero-point motion are left out. Charged cells have Kumagai and Oba's correction, and vertical levels that of Gake et al., both in our own code, with the film's dielectric constants from perturbation theory in r²SCAN, at Γ in one to three of its cells.", "known_error": "In our tests, mostly on vacancies, H and main-group guests in oxides and nitrides, a site's thermodynamic level in HSE06 moved by 0.05 eV in VASP at the same structures (root mean square), by 0.2 in a cell four times as large, and by 0.2 with 60% more starts, which moved a mean of six sites by 0.1. Most hardly moved, and a few by 1 eV or more. Those starts moved HSE06's vertical levels by 0.4 eV, and formation energies in both HSE06 and r²SCAN by 0.2, apart from two sites in Si₃N₄. Where we compared them, HSE06's gaps of such cells lay from about 1.5 eV under measured ones (SiO₂ and AlN) to about 1 over (Nb₂O₅), so whether a level near an edge is in a real film's gap isn't settled.", "check_against_measurements": "In HSE06, eleven vertical levels in amorphous oxides were 0.9 eV from measured absorption, photoemission and detrapping energies (root mean square), which misses our bar of 0.6, though an absorption also has the attraction that these leave out. The error in a change was 1.2 eV, against 2.1 for predicting none. HSE06's thermodynamic levels in two silicate glasses failed against redox potentials in melts: under 80% of pairs were in order, and changes were worse than predicting none. A melt compensates each charge and these cells don't, and the errors follow the defect's charge, by about 1 eV for each unit.", "definitions": "A level is the Fermi level at which two relaxed charges are equal in energy, whatever barrier lies between them. A vertical level keeps the atoms of its first charge, and has no attraction between electron and hole. Each method's edges are its own highest filled and lowest empty levels of the same cell with nothing added. They can be tail states, and they and the film's own traps can lie on the miscoordinated atoms that a fast quench leaves. U is the level at which a charge gains an electron less that at which it loses one. It is given only at sites where every carrier is on or beside the defect, and the spin on the Ge changes in both steps with no bond between anions made or broken, so its mean needn't be the difference of the mean levels. A carrier counts as spread if under about half of it lies in a sphere of 15 atoms' volume. So small a cell can't hold a shallow, hydrogen-like state. A state with no unpaired electron is spin-restricted. Each method has its own state of each charge, which is the lowest that it found, except that one with a spread carrier has to be 0.7 eV lower to count, and one with a carrier trapped elsewhere 0.5 eV. Charges that weren't tried can be lower, as the film itself can trap further carriers. A bond is any contact within 0.45 Å of the covalent radii's sum that no third atom bridges at over 80°. Formation energies have the Fermi level at the method's own valence edge, and exchange atoms with Ge and hcp Hf. They leave out what the glass itself gained, where undoing the defect shows a gain. If the Ge held all the change, its formal valence would be the charge plus 4. An atom's spin or share is that in its Voronoi cell.", "charges_tried": ["+1", "0", "−1", "−2"], "site": "2 of 6", "place_angstrom": [3.73, 6.86, 9.02], "bonds_of_the_Hf_that_was_there_in_r2scan": "O at 1.92, O at 2.15, O at 2.16, O at 2.25, O at 2.27, O at 2.32, O at 2.43, O at 2.53 Å", "the_host_cells_atoms_by_number_of_bonds_in_r2scan": {"Hf": {"5": 3, "6": 8, "7": 5, "8": 2}, "O": {"2": 35, "3": 32, "4": 5}, "Si": {"4": 18}}, "structure_before_relaxing_made_from_the_r2scan_host": {"lattice_angstrom": [[11.216, -0.168, -0.146], [-0.168, 11.274, -0.493], [-0.139, -0.49, 11.715]], "positions_angstrom": {"Hf1": [1.93, 1.25, 8.39], "Hf2": [2.91, 9.06, 1.54], "Hf3": [10.09, 8.39, 4.92], "Hf4": [0.16, 4.84, 1.02], "Hf5": [9.53, 5.81, 10.0], "Hf6": [2.87, 10.13, 9.76], "Hf7": [6.29, 4.38, 2.33], "Hf8": [10.75, 9.46, 1.72], "Hf9": [5.75, 0.67, 1.84], "Hf10": [1.45, 8.65, 7.02], "Hf11": [9.83, 2.53, 3.53], "Hf12": [9.43, 9.12, 8.58], "Hf13": [6.83, 5.53, 8.17], "Hf14": [1.08, 7.36, 10.75], "Hf15": [6.08, 7.21, 0.32], "Hf16": [0.97, 0.13, 5.03], "Hf17": [6.47, 8.53, 9.3], "O18": [9.74, 5.62, 2.14], "O19": [7.27, 0.01, 6.18], "O20": [1.06, 9.47, 5.3], "O21": [1.35, 10.7, 2.19], "O22": [5.61, 6.73, 10.04], "O23": [9.31, 8.12, 2.23], "O24": [11.22, 6.27, -0.28], "O25": [7.49, 9.39, 7.6], "O26": [4.58, 8.04, 1.12], "O27": [2.6, 1.83, 1.89], "O28": [9.45, 2.21, 8.17], "O29": [4.78, 4.81, 3.42], "O30": [7.71, 4.03, 3.76], "O31": [6.89, 4.81, 6.34], "O32": [3.09, 2.79, 7.92], "O33": [0.94, 1.02, 6.74], "O34": [7.64, 3.45, 0.33], "O35": [2.51, 5.75, 4.5], "O36": [10.19, -0.3, 8.95], "O37": [7.93, 9.89, 9.94], "O38": [8.47, 1.25, 4.09], "O39": [7.17, 4.47, 9.86], "O40": [9.7, 3.88, 11.03], "O41": [3.83, 0.64, 9.33], "O42": [7.16, 6.43, 2.04], "O43": [5.62, 9.14, 5.75], "O44": [0.48, 1.97, 9.48], "O45": [6.55, 2.37, 5.43], "O46": [9.89, 2.95, 1.48], "O47": [4.76, 4.96, 8.35], "O48": [11.25, 4.01, 7.08], "O49": [0.69, 6.78, 6.68], "O50": [2.0, 0.77, -0.49], "O51": [8.05, 7.11, 8.97], "O52": [5.71, 2.35, 10.27], "O53": [11.26, 1.35, 3.76], "O54": [1.95, -0.84, 8.53], "O55": [7.51, 0.28, 1.08], "O56": [3.42, 7.96, 6.87], "O57": [9.55, 10.2, 0.39], "O58": [0.28, 7.05, 3.86], "O59": [8.51, 6.8, -0.02], "O60": [8.97, 4.82, 8.13], "O61": [2.76, 0.8, 4.42], "O62": [4.92, 6.66, 5.15], "O63": [4.0, 4.26, 5.93], "O64": [10.4, 7.92, 9.88], "O65": [4.52, 8.95, 9.31], "O66": [2.79, 6.28, 10.58], "O67": [2.41, 8.95, 11.32], "O68": [0.91, 8.43, 1.08], "O69": [9.02, 3.35, 5.86], "O70": [3.8, 10.9, 1.83], "O71": [0.2, 5.91, 9.16], "O72": [5.77, 7.29, 7.58], "O73": [6.1, 0.27, 3.76], "O74": [1.98, 8.13, 9.0], "O75": [10.45, 9.96, 3.64], "O76": [1.57, 5.7, 2.08], "O77": [9.32, 1.36, 10.7], "O78": [4.89, 0.57, -0.14], "O79": [2.42, 5.34, 7.86], "O80": [9.3, 6.49, 4.73], "O81": [10.82, 4.25, 3.93], "O82": [3.54, 2.85, -0.38], "O83": [6.97, 9.04, -0.13], "O84": [8.25, 8.99, 5.14], "O85": [5.72, 2.57, 1.97], "O86": [-0.79, 8.85, 7.06], "O87": [5.74, 5.06, 0.31], "O88": [2.63, 7.98, 3.17], "O89": [1.11, 3.29, 0.37], "Si90": [7.08, 0.92, 4.85], "Si91": [2.23, 2.15, 0.32], "Si92": [10.29, 5.73, 3.76], "Si93": [9.19, 3.06, 0.0], "Si94": [7.47, 3.69, 5.36], "Si95": [4.91, 7.8, 6.26], "Si96": [8.21, -0.95, 0.35], "Si97": [8.7, 6.79, 1.59], "Si98": [3.6, 4.21, 7.48], "Si99": [6.42, 3.61, 10.97], "Si100": [4.05, 5.35, 4.75], "Si101": [7.13, 9.71, 6.02], "Si102": [10.17, 1.27, 9.29], "Si103": [1.81, 6.64, 3.36], "Si104": [4.61, 1.87, -1.09], "Si105": [2.7, 0.56, 2.85], "Si106": [0.77, 5.55, 7.69], "Si107": [9.69, 3.58, 7.34], "Ge108": [3.73, 6.86, 9.02]}}, "gap_in_hse06_ev": 6.01, "gap_in_r2scan_ev": 4.84, "levels": [{"charges": "+1/0", "above_valence_edge_in_hse06_ev": 0.88, "below_conduction_edge_in_hse06_ev": 5.13, "above_valence_edge_in_r2scan_ev": 0.18, "notes_on_hse06": ["Here a carrier lies mainly on the film's atoms beyond the defect's first neighbours at charge +1, in a trap that the film has anyway or that the defect made."]}, {"charges": "0/−1", "above_valence_edge_in_hse06_ev": 3.57, "below_conduction_edge_in_hse06_ev": 2.44, "above_valence_edge_in_r2scan_ev": 2.66}, {"charges": "−1/−2", "above_valence_edge_in_hse06_ev": 2.76, "below_conduction_edge_in_hse06_ev": 3.25, "above_valence_edge_in_r2scan_ev": 1.96}, {"charges": "0/−2", "above_valence_edge_in_hse06_ev": 3.17, "below_conduction_edge_in_hse06_ev": 2.84, "above_valence_edge_in_r2scan_ev": 2.31}], "vertical_levels": [{"from_charge": "−1", "to_charge": "0", "above_valence_edge_in_hse06_ev": 1.01, "below_conduction_edge_in_hse06_ev": 5.0}, {"from_charge": "−1", "to_charge": "−2", "above_valence_edge_in_hse06_ev": 4.77, "below_conduction_edge_in_hse06_ev": 1.24}, {"from_charge": "−2", "to_charge": "−1", "above_valence_edge_in_hse06_ev": 0.31, "below_conduction_edge_in_hse06_ev": 5.7}], "u_by_charge_in_hse06_ev": {"−1": -0.8}, "states_in_hse06": [{"charge": "+1", "unpaired_electrons": 1, "carriers": "some trapped elsewhere in the film", "lowest_of_the_charges_tried_at_fermi_levels": "below 0.88 eV", "formation_energy_in_r2scan_ev": 6.68, "correction_included_in_hse06_ev": -0.01, "bonds_of_the_added_Ge": "O at 1.71, O at 1.78, O at 1.81, O at 1.84 Å", "atoms_with_most_spin": [{"atom": "O86", "spin": 0.64, "from_the_added_atom_angstrom": 4.9, "bonds": "Hf at 2.14, Hf at 2.19, Hf at 2.20 Å"}, {"atom": "O49", "spin": 0.32, "from_the_added_atom_angstrom": 4.2, "bonds": "Si at 1.67, Hf at 2.26, Hf at 2.35 Å"}], "other_minima": [{"uncorrected_energy_over_this_in_hse06_ev": 0.19, "unpaired_electrons": 1}, {"uncorrected_energy_over_this_in_hse06_ev": 0.66, "unpaired_electrons": 1, "carriers": "on or beside the defect"}], "unpaired_electrons_tried_in_either_method": [1], "starts": {"HSE06": 3, "r²SCAN": 9}, "largest_force_ev_per_angstrom": 0.039, "relaxed_positions_of_atoms_that_moved_over_0.15_angstrom": {"Hf3": [10.64, 8.22, 5.25], "Hf6": [3.14, 10.37, 10.05], "Hf10": [2.11, 8.73, 7.13], "O19": [7.67, -0.17, 5.95], "O20": [1.29, 9.37, 5.42], "O22": [5.31, 6.86, 10.1], "O25": [7.3, 9.62, 7.74], "O27": [2.56, 1.95, 2.1], "O31": [6.79, 4.61, 6.4], "O33": [1.0, 0.8, 6.82], "O37": [8.1, 9.71, 9.98], "O38": [8.41, 1.28, 3.85], "O39": [7.12, 4.66, 9.87], "O41": [3.77, 0.92, 9.49], "O43": [6.42, 8.74, 5.4], "O45": [6.56, 2.16, 5.43], "O47": [4.52, 5.05, 8.42], "O48": [11.09, 4.11, 6.93], "O49": [0.65, 6.96, 6.62], "O50": [2.12, 0.84, -0.22], "O52": [5.66, 2.57, 10.25], "O53": [11.24, 1.23, 3.87], "O54": [2.25, -0.92, 8.78], "O56": [3.91, 8.67, 6.39], "O57": [9.56, 10.28, 0.52], "O65": [4.82, 9.56, 9.4], "O66": [2.61, 5.91, 10.73], "O67": [2.46, 8.8, 11.11], "O68": [0.87, 8.49, 0.94], "O73": [6.12, 0.1, 3.75], "O74": [2.64, 7.56, 8.76], "O75": [10.58, 9.7, 3.81], "O78": [4.9, 0.82, -0.06], "O79": [2.23, 5.23, 7.54], "O80": [9.41, 6.58, 4.81], "O82": [3.55, 3.05, -0.13], "O84": [9.02, 9.01, 6.2], "O86": [-0.07, 8.74, 7.49], "Si90": [7.16, 0.79, 4.74], "Si91": [2.27, 2.26, 0.52], "Si94": [7.39, 3.54, 5.37], "Si95": [5.25, 7.87, 6.11], "Si98": [3.46, 4.21, 7.39], "Si101": [7.51, 9.66, 6.13], "Si104": [4.59, 2.14, -0.97], "Si106": [0.68, 5.59, 7.58], "Ge108": [3.7, 6.33, 9.47]}}, {"charge": "0", "unpaired_electrons": 0, "lowest_of_the_charges_tried_at_fermi_levels": "above 0.88 eV and below 3.17 eV", "formation_energy_in_r2scan_ev": 6.86, "bonds_of_the_added_Ge": "O at 1.72, O at 1.79, O at 1.83, O at 1.86 Å", "unpaired_electrons_tried_in_either_method": [0], "starts": {"HSE06": 1, "r²SCAN": 10}, "largest_force_ev_per_angstrom": 0.017, "relaxed_positions_of_atoms_that_moved_over_0.15_angstrom": {"Hf1": [1.9, 1.18, 8.61], "Hf3": [10.38, 8.32, 5.05], "Hf5": [9.36, 5.64, 10.02], "Hf6": [3.19, 10.21, 9.84], "Hf10": [1.74, 8.61, 7.09], "Hf12": [9.65, 9.36, 8.58], "Hf17": [6.56, 8.59, 9.18], "O20": [1.2, 9.42, 5.38], "O22": [5.31, 6.87, 10.06], "O25": [7.69, 9.4, 7.55], "O29": [4.67, 4.73, 3.5], "O30": [7.57, 4.1, 3.81], "O31": [6.73, 4.67, 6.41], "O33": [1.11, 0.85, 6.87], "O36": [10.43, -0.1, 8.91], "O39": [7.13, 4.59, 9.93], "O43": [5.97, 9.0, 5.56], "O44": [0.45, 2.26, 9.44], "O47": [4.49, 5.05, 8.49], "O48": [11.03, 4.13, 6.98], "O50": [2.03, 0.97, -0.71], "O51": [8.0, 6.98, 9.08], "O53": [11.24, 1.29, 3.94], "O54": [2.1, -1.01, 8.76], "O56": [3.59, 8.36, 6.51], "O60": [8.79, 4.78, 8.1], "O63": [3.88, 4.28, 6.04], "O64": [10.76, 8.33, 9.85], "O65": [4.91, 9.52, 9.21], "O66": [2.62, 5.95, 10.82], "O67": [2.51, 8.87, 11.18], "O71": [-0.05, 6.06, 9.08], "O74": [2.55, 7.65, 8.91], "O75": [10.66, 9.84, 3.65], "O78": [4.83, 0.73, -0.1], "O79": [2.13, 5.15, 7.92], "O82": [3.55, 3.01, -0.36], "O84": [8.58, 9.07, 5.12], "O86": [-0.61, 8.93, 7.14], "Si94": [7.33, 3.62, 5.35], "Si95": [5.05, 7.85, 6.18], "Si98": [3.36, 4.18, 7.55], "Si101": [7.38, 9.68, 5.95], "Si102": [10.21, 1.44, 9.3], "Si104": [4.61, 2.02, -1.08], "Si106": [0.6, 5.62, 7.65], "Si107": [9.55, 3.59, 7.29], "Ge108": [3.65, 6.36, 9.5]}}, {"charge": "−1", "unpaired_electrons": 1, "carriers": "on or beside the defect", "formation_energy_in_r2scan_ev": 9.51, "correction_included_in_hse06_ev": 0.31, "bonds_of_the_added_Ge": "O at 1.73, O at 1.87, O at 1.91 Å", "atoms_with_most_spin": [{"atom": "Ge108", "spin": 0.52}, {"atom": "O66", "spin": 0.17, "from_the_added_atom_angstrom": 1.7, "bonds": "Ge at 1.73, Hf at 2.07 Å"}], "unpaired_electrons_tried_in_either_method": [1], "starts": {"HSE06": 1, "r²SCAN": 17}, "largest_force_ev_per_angstrom": 0.021, "relaxed_positions_of_atoms_that_moved_over_0.15_angstrom": {"Hf1": [1.97, 1.26, 8.22], "Hf17": [6.35, 8.61, 9.24], "O20": [0.86, 9.49, 5.34], "O32": [3.28, 2.65, 7.68], "O33": [0.81, 1.09, 6.66], "O41": [3.68, 0.75, 9.47], "O44": [0.58, 1.86, 9.47], "O50": [2.03, 0.65, -0.28], "O52": [5.55, 2.49, 10.25], "O54": [2.12, -0.74, 8.32], "O56": [3.37, 8.19, 6.69], "O63": [4.11, 4.37, 5.91], "O64": [10.29, 7.81, 9.96], "O65": [4.66, 9.44, 9.24], "O66": [2.7, 6.04, 10.55], "O67": [2.7, 8.73, 11.21], "O68": [0.94, 8.52, 0.92], "O74": [1.56, 8.49, 9.05], "O78": [4.96, 0.76, -0.02], "O79": [2.35, 5.09, 7.83], "O82": [3.44, 2.9, -0.24], "O89": [1.0, 3.16, 0.45], "Si104": [4.53, 1.96, -0.99], "Ge108": [3.85, 6.36, 9.3]}}, {"charge": "−2", "unpaired_electrons": 0, "carriers": "on or beside the defect", "lowest_of_the_charges_tried_at_fermi_levels": "above 3.17 eV", "formation_energy_in_r2scan_ev": 11.47, "correction_included_in_hse06_ev": 0.86, "bonds_of_the_added_Ge": "O at 1.70 Å", "other_minima": [{"uncorrected_energy_over_this_in_hse06_ev": 0.12, "unpaired_electrons": 0}], "unpaired_electrons_tried_in_either_method": [0, 2], "starts": {"HSE06": 2, "r²SCAN": 21}, "largest_force_ev_per_angstrom": 0.018, "relaxed_positions_of_atoms_that_moved_over_0.15_angstrom": {"Hf1": [1.95, 1.25, 8.19], "Hf12": [9.28, 8.93, 8.59], "Hf15": [6.15, 7.4, 0.49], "Hf17": [6.17, 8.52, 9.1], "O20": [0.81, 9.46, 5.38], "O22": [5.69, 7.01, 10.28], "O24": [11.07, 6.33, -0.25], "O26": [4.52, 7.96, 1.29], "O27": [2.56, 1.89, 2.07], "O31": [6.99, 4.89, 6.19], "O32": [3.24, 2.61, 7.57], "O33": [0.74, 1.06, 6.67], "O36": [10.07, -0.46, 9.03], "O37": [7.72, 9.51, 10.11], "O41": [3.64, 0.83, 9.51], "O44": [0.53, 1.75, 9.47], "O47": [5.01, 4.6, 8.21], "O49": [0.91, 6.64, 6.79], "O50": [2.02, 0.7, -0.23], "O51": [8.04, 7.04, 8.8], "O52": [5.62, 2.49, 10.32], "O54": [2.13, -0.74, 8.29], "O55": [7.57, 0.44, 0.98], "O56": [3.33, 8.18, 6.64], "O63": [3.98, 4.38, 5.84], "O64": [10.21, 7.79, 9.96], "O65": [4.56, 9.52, 9.14], "O66": [2.4, 6.01, 10.99], "O67": [2.63, 8.77, 11.2], "O68": [0.88, 8.59, 0.93], "O74": [1.47, 8.54, 9.08], "O78": [4.95, 0.71, -0.04], "O79": [2.45, 4.99, 8.09], "O82": [3.51, 2.91, -0.15], "O83": [7.04, 9.18, 0.7], "O86": [-0.92, 8.63, 7.08], "O88": [2.46, 8.1, 3.12], "Si91": [2.2, 2.13, 0.48], "Si96": [8.15, -0.97, 0.49], "Si98": [3.71, 4.11, 7.4], "Si102": [10.2, 1.12, 9.3], "Si104": [4.56, 1.96, -0.96], "Si106": [0.87, 5.42, 7.81], "Ge108": [3.41, 4.82, 10.33]}}]}